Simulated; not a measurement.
{"formula": "YbFe2O4", "space_group": "R-3m", "property": "relaxed structure and ground state", "method": {"name": "r²SCAN+rVV10", "program": "dft", "spin_orbit_shift_from": {"band gap": "r²SCAN+rVV10+SOC", "formation energy": "r²SCAN+rVV10+SOC"}, "in_general": "The crystal is relaxed with density functional theory in a plane-wave PAW code, using r²SCAN+rVV10, with spin. That is r²SCAN, a meta-GGA functional, with the nonlocal rVV10 term for dispersion forces. DFT starts from a learned potential's guess (PET-MAD or PET-OMat) where that lies near the starting structure, and from the starting structure too where the guess goes far. A few collinear magnetic orders are tried wherever a moment survives, and the relaxation keeps the starting symmetry unless such an order lowers it. All this is at 0 K, for perfectly ordered crystals, without zero-point energy, spin–orbit coupling or a Hubbard U.", "caveats": ["r²SCAN binds trivalent Yb too weakly, by about 0.6 eV for each Yb atom beyond its usual error, and divalent YbCl₂ by 0.4, in our tests against measurement. It also puts Yb's filled 4f levels too high, which narrows the gap of a compound of divalent Yb or closes it.", "In our tests, without rVV10, r²SCAN made most magnetic metals' net moments too large, a few by over half. A weak moment can be several times too large, and even a large one may not be real.", "The ground state's runs didn't search the filling of the open d or f shell, so a state of lower energy, perhaps with a gap, may have been missed."]}, "notes": ["r²SCAN binds trivalent Yb too weakly, by about 0.6 eV for each Yb atom beyond its usual error, and divalent YbCl₂ by 0.4, in our tests against measurement. It also puts Yb's filled 4f levels too high, which narrows the gap of a compound of divalent Yb or closes it.", "In our tests, without rVV10, r²SCAN made most magnetic metals' net moments too large, a few by over half. A weak moment can be several times too large, and even a large one may not be real."], "values": {"volume_Å3_per_atom": 12.06, "density_g_per_cm3": 6.86, "formation_energy_eV_per_atom": -2.285, "cohesive_energy_eV_per_atom": 5.64, "band_gap_eV": 0.0, "formation_energy_with_spin_orbit_eV_per_atom": -2.298, "band_gap_with_spin_orbit_eV": 0.0, "magnetic_order": "ferrimagnetic", "net_spin_moment_μB_per_formula_unit": 0.87, "largest_atomic_spin_moment_μB": 3.57}, "structure": {"cell": {"a": 3.428, "c": 24.893}, "sites": [["Yb", "3a", 0, 0, 0], ["Fe", "6c", 0, 0, 0.2137], ["O", "6c", 0, 0, 0.1284], ["O", "6c", 0, 0, 0.2904]], "relaxed_in": "r²SCAN+rVV10", "starting_structure": "a measured one from the Crystallography Open Database", "before_relaxation": {"space_group": "R-3m", "cell": {"a": 3.455, "c": 25.054}, "sites": [["Yb", "3a", 0, 0, 0], ["Fe", "6c", 0, 0, 0.215], ["O", "6c", 0, 0, 0.1292], ["O", "6c", 0, 0, 0.2925]]}}, "measured": ["Measured at an unlisted temperature: a = 3.455 Å and c = 25.054 Å (Kato et al., Zeitschrift für Kristallographie, 1975; COD 9008251). The relaxed volume is 2.2% smaller. In the measured cell, the relaxed fractional coordinates put every atom within 0.06 Å of its measured place."], "notes_on_the_results": {"notes": ["Relaxed YbFe₂O₄: space group R-3m, 7 atoms in the primitive cell, 12.06 Å³ per atom, 6.86 g/cm³", "Neighbours: Yb has 6 O at 2.25 Å [YbO₆ octahedron, angles 81 to 99°]. Fe has 5 O (1 at 1.91, 3 at 1.99 and 1 at 2.12 Å) [FeO₅ trigonal bipyramid]. O1 has 4 Fe (3 at 1.99 and 1 at 2.12 Å). O2 has 1 Fe at 1.91 Å and 3 Yb at 2.25 Å. The shortest Fe–Fe distance is 3.07 Å, Yb–Yb 3.43 Å and Yb–Fe 3.58 Å.", "Formation energy: −2.285 eV per atom, from fcc Yb (space group Fm-3m), ferromagnetic bcc Fe (space group Im-3m) and O₂ molecules.", "Magnetism: undecided, since the lowest states are too close to rank with confidence. One has opposed spins and no net moment, and the results here are for another, which is ferrimagnetic, with a net moment of 0.87 μB per formula unit (μ₀M = 0.121 T). Fe spins are opposed in 1/3 of the Fe–Fe pairs at 3.07 Å and in 2/3 at 3.43 Å. The moments within atomic spheres, whose radii are about 0.4 of each atom's shortest bond and so grow with it, are Yb 0.74; Fe 3.57 and −3.52; O1 0.16 and −0.13; O2 0.14 and −0.10 μB.", "This is the lowest state found from 13 collinear starts. On the structure relaxed from parallel spins, rougher runs with fewer k-points give the states these energies in meV per Yb or Fe atom, by the share of pairs that are opposed: this order (1/3 of Fe–Fe at 3.09 Å, 1/3 at 6.25 Å and half of Fe–Yb at 3.57 Å), −86; 1/3 of Fe–Fe at 3.09 Å, 2/3 at 6.25 Å and 2/3 of Fe–Yb at 3.57 Å, −85; 2/3 of Fe–Fe at 3.09 Å, 2/3 at 6.25 Å and half of Fe–Yb at 3.57 Å, −82; Fe opposed to Yb (none of Fe–Fe at 3.09 Å, none at 6.25 Å and all of Fe–Yb at 3.57 Å), −1.5; parallel, 0; all of Fe–Fe at 3.09 Å, all at 6.25 Å and half of Fe–Yb at 3.57 Å, +6.7. With each relaxed and with the full k-points, this state lies 37 meV per Yb or Fe atom below parallel spins. The list leaves out further states, from −80 up.", "This order strains the crystal by up to 0.8% and shifts atoms by up to 0.07 Å, which is averaged out in the structure above. Before that averaging, half of Fe has 5 O at 1.91 to 2.13 Å and half has 5 O at 1.91 to 2.12 Å.", "Band gap (r²SCAN+rVV10): none, so it is a metal. The density of states at the Fermi level, averaged over about 0.1 eV, is 1.07 per eV per atom. Its spin polarisation is 57%, in favour of the minority spin. It isn't a half-metal: the minority spin has a gap of 0.61 eV, but the Fermi level lies 0.11 eV above it.", "In r²SCAN+rVV10 it is a metal with spin–orbit coupling and without it. The coupling lowers the density of states at the Fermi level by 0.02 per eV per atom, to 1.05.", "Spin moments in μB with the coupling (and without it, on the same k-mesh), given without their signs, and started from the ground state's own along c: Yb 0.66 (0.74), Fe 3.54 (3.55), O 0.13 (0.13), net 0.79 (0.87) per formula unit. Orbital moments aren't counted.", "In r²SCAN+rVV10 the coupling lowers the formation energy by 0.013 eV per atom, to −2.298."]}, "run_times": {"this_calculation": ["r²SCAN+rVV10 single point, 9 runs: from 7 s (7 atoms, 338 k-points, light settings) to 6.9 min (14 atoms, 169 k-points, spin-polarised, light settings) on 4 vCPUs, summing to 18 min.", "r²SCAN+rVV10 single point, 15 runs (spin-polarised): from 39 s (14 atoms, 196 k-points, light settings) to 19 min (14 atoms, 490 k-points) on 16 vCPUs, summing to 69 min.", "r²SCAN+rVV10 single point, 3 runs (14 atoms, spin-polarised): from 4.4 min (540 k-points) to 13 min (588 k-points) on 32 vCPUs, summing to 22 min.", "r²SCAN+rVV10 relaxation, 4 runs (spin-polarised): from 57 s (7 atoms, 578 k-points, 8 steps) to 12 min (14 atoms, 240 k-points, 16 steps) on 16 vCPUs (AMD EPYC), summing to 22 min.", "r²SCAN+rVV10 relaxation, 7 runs (14 atoms, spin-polarised): from 2.9 min (540 k-points, 3 steps) to 41 min (540 k-points, 6 steps) on 32 vCPUs, summing to 2.0 h.", "r²SCAN+rVV10 relaxation, with its SCF unconverged, 4 runs (14 atoms, spin-polarised): from 2.0 min (588 k-points) to 3.5 min (240 k-points) on 16 vCPUs (AMD EPYC), summing to 11 min.", "r²SCAN+rVV10 single point, with its SCF unconverged (14 atoms, 588 k-points, spin-polarised): 2.5 min on 16 vCPUs (AMD EPYC).", "r²SCAN+rVV10 single point with band energies, 2 runs (14 atoms, 588 k-points, spin-polarised): 1.7 min (bands at 36 k-points) and 4.4 min (bands at 362 k-points) on 16 vCPUs (AMD EPYC).", "r²SCAN+rVV10 single point with density of states (14 atoms, 120 k-points, 960-point k-mesh for the density of states, spin-polarised): 59 s on 16 vCPUs (AMD EPYC).", "r²SCAN+rVV10+SOC single point with density of states (14 atoms, 120 k-points, 960-point k-mesh for the density of states): 7.8 min on 16 vCPUs (AMD EPYC).", "Together these used 109 vCPU-hours."]}}